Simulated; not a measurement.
{"formula": "Li6B4O9", "space_group": "P2_1/c", "property": "Bader charges", "method": {"name": "r²SCAN, with Bader's analysis of the density", "program": "our DFT code", "known_error": "In our tests on over 100 crystals, our DFT code's and VASP's mean charges of an element differed by 0.01 e in the median, and by about 0.3 e at most, in perchlorates, where our DFT code's match a calculation with all the electrons."}, "notes": ["A Bader charge is not an oxidation state: in a salt it's usually smaller, and in an alloy it also counts how the atoms share the space.", "Our own script averages the atoms' charges, and gives any maximum of the density on a bond between two like atoms of a non-metal or metalloid to those atoms.", "The remaining notes are on the crystal's structure and ground state.", "The gap in r²SCAN is typically 20 to 30% too narrow, by our tests."], "structure": {"cell": {"a": 3.301, "b": 23.332, "c": 9.555, "beta": 107.09}, "sites": [["Li", "4e", 0.1284, 0.2065, 0.3026], ["Li", "4e", 0.129, 0.5575, 0.4592], ["Li", "4e", 0.248, 0.0417, 0.4895], ["Li", "4e", 0.305, 0.7038, 0.6487], ["Li", "4e", 0.3526, 0.143, 0.0226], ["Li", "4e", 0.3644, 0.6199, 0.1815], ["B", "4e", 0.3756, 0.1479, 0.5645], ["B", "4e", 0.369, 0.586, 0.7028], ["B", "4e", 0.4218, 0.2429, 0.083], ["B", "4e", 0.496, 0.0234, 0.2376], ["O", "4e", 0.2166, 0.1405, 0.4208], ["O", "4e", 0.244, 0.6242, 0.5942], ["O", "4e", 0.2673, 0.2316, 0.9387], ["O", "4e", 0.3151, 0.5281, 0.6627], ["O", "4e", 0.3378, 0.5263, 0.1171], ["O", "4e", 0.446, 0.0979, 0.6505], ["O", "4e", 0.4632, 0.0692, 0.1456], ["O", "4e", 0.4826, 0.1995, 0.6383], ["O", "4e", 0.4684, 0.7015, 0.3125]], "relaxed_in": "r²SCAN", "starting_structure": "a measured one from the Crystallography Open Database"}, "values": {"mean_charges_e": {"Li": 0.9, "B": 2.41, "O": -1.67}, "mean_basin_volumes_Å3": {"Li": 3.0, "B": 1.6, "O": 16.8}}, "ground_state": {"method": "r²SCAN", "program": "our DFT code", "energy_above_hull_meV_per_atom": 8, "magnetic_order": "none"}, "run_times": {"this_property": ["Our DFT code, r²SCAN single point with Bader charges (76 atoms, 54 k-points): 44 s on 16 vCPUs (AMD EPYC)."]}}